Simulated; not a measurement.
{"formula": "Fe3Ga", "space_group": "Fm-3m", "property": "Raman spectrum", "method": {"name": "harmonic modes at Γ, from force constants by displacements in r²SCAN", "program": "The DFT code, with our own scripts for the modes and their symmetries", "known_error": "In our tests on 8 metals, half of 23 measured Raman lines were met within 2.1%, but three were 13 to 15% off."}, "notes": ["The lines' areas aren't calculated.", "Scattering by magnons is left out.", "The k-points can move a metal's low modes far: in our tests a denser mesh raised one by half in one metal, and made a large imaginary one real in another.", "Wavevectors q are in the reciprocal axes of the conventional cell.", "The remaining notes are on the crystal's structure and ground state.", "A real form can lie above another if it is made at high pressure or temperature. DFT can also misrank two forms, as r²SCAN puts rutile above anatase, and hcp Co above bcc.", "r²SCAN puts the magnetic metals Cr, Fe and Co too low in energy beside many of their compounds, so one that has been made can seem unstable, most of all where that element is among its competing phases.", "r²SCAN can give a metal moments that are too large, or that the real one lacks, and can choose the wrong order."], "caution": "Some of these results are doubtful; see the notes after them.", "structure": {"cell": {"a": 5.794}, "sites": [["Fe", "4a", 0, 0, 0], ["Fe", "8c", 0.25, 0.25, 0.25], ["Ga", "4b", 0.5, 0.5, 0.5]], "relaxed_in": "r²SCAN", "starting_structure": "a calculated one from the Materials Project"}, "values": {"lines_allowed_by_symmetry": 1, "strongest_line_cm-1": 181, "strongest_line_percent_of_area": null, "strongest_line_efficiency_1e-9_per_cm_per_sr": null, "total_efficiency_1e-9_per_cm_per_sr": null, "lines": [{"frequency_cm-1": 181, "symmetry": "T2g", "kinetic_energy_and_motion": "Fe 100%"}], "optical_modes_by_where_symmetry_allows_them": {"Raman": "T2g", "infrared": "2T1u"}}, "ground_state": {"method": "r²SCAN", "program": "dft", "energy_above_hull_meV_per_atom": 65, "magnetic_order": "ferromagnetic"}, "notes_on_the_results": {"notes": ["In r²SCAN the crystal has no gap, so any laser would be in resonance.", "Its harmonic spectrum, by frozen waves, has a mode of 50i cm⁻¹ at q = (1/2, 1/2, 0), so the crystal may distort at 0 K, and all of this is for the undistorted structure. r²SCAN can invent an imaginary mode in a magnetic metal: in our test it gave a stable ferromagnet (hcp Co) a large one, in two programs.", "The remaining notes are on the crystal's structure and ground state.", "The crystal lies 65 meV per atom above another structure of this formula, a measured one (COD 1525358) in space group Pm-3m."]}, "run_times": {"this_property": ["r²SCAN finite-difference Γ-point phonons with their ground state (4 atoms, 16×16×16 k-mesh, spin-polarised): 2.7 min on 16 vCPUs (Intel Xeon)."]}}